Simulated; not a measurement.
{"formula": "Cu3Nb2O8", "space_group": "P-1", "property": "surface energy and band edges", "of": {"face": "(0 0 1)", "termination": "half a plane of Cu, with O at 0.58 Å beneath it as cut"}, "method": {"name": "r²SCAN on a slab, with HSE06 for the band edges that are marked so", "program": "dft", "known_error": "Magnets with a gap are untested, and on ten faces of other crystals ionisation energies were on average 0.8 eV too low in r²SCAN and 0.4 eV off in HSE06, and up to 1.7 and 1.1 too low."}, "notes": ["The slab was started in the crystal's magnetic order, and no other was tried at the face.", "The band edges are the crystal's own, and leave out the face's states in the gap.", "The moments are sizes, for each element's outermost atoms, however deep those lie. Each is within a sphere whose radius is about 0.4 of its atom's shortest bond, so a change in that bond at the face changes the value by that alone.", "The cut leaves half of one plane on each side, and a face that ends in a whole plane can have very different values.", "The slab's atoms weren't shaken in DFT, so any distortion that orders the orbitals at the face may have been missed. In our tests with a U on six faces whose ions have a choice of orbitals, shaking lowered two surface energies, by 12 and 23%.", "The slab is bare and stoichiometric. A learned potential (PET-OMat) chose its cut and starting positions, from which r²SCAN relaxed it, with its middle held. A reconstruction may have been missed.", "The remaining notes are on the crystal's structure and ground state.", "r²SCAN can choose the wrong magnetic order, or give one to a crystal that really has none."], "caution": "Some of these results are doubtful; see the notes after them.", "values": {"surface_energy_J_per_m2": 0.77, "ionisation_energy_eV": 7.08, "electron_affinity_eV": 6.0, "ionisation_energy_hse06_eV": 8.18, "electron_affinity_hse06_eV": 4.94, "gap_at_face_eV": 0.89, "filled_surface_states_above_valence_top_eV": 0.18, "tensile_surface_stress_averaged_over_directions_N_per_m": 0.1, "outer_atoms_move_out_from_slab_middle_A": {"Cu": -1.05}, "moment_within_spheres_of_topmost_atoms_μB": {"Cu": 0.59}, "their_moment_within_spheres_in_the_crystal_μB": {"Cu": 0.66}}, "structure": {"cell": {"a": 5.185, "b": 5.467, "c": 6.037, "alpha": 73.09, "beta": 82.55, "gamma": 66.14}, "sites": [["Cu", "1a", 0, 0, 0], ["Cu", "2i", 0.4614, 0.0685, 0.24], ["Nb", "2i", 0.2202, 0.542, 0.6537], ["O", "2i", 0.1711, 0.3112, 0.4008], ["O", "2i", 0.2384, 0.2021, 0.8987], ["O", "2i", 0.2654, 0.7448, 0.8329], ["O", "2i", 0.3621, 0.7379, 0.369]], "relaxed_in": "r²SCAN", "starting_structure": "a calculated one from the Materials Project", "slab": {"atoms": 78, "thickness_A": 17.3, "surface_cell": {"a": 5.82, "b": 8.93, "gamma": 93.3}}}, "ground_state": {"method": "r²SCAN", "program": "dft", "energy_above_hull_meV_per_atom": 28, "magnetic_order": "antiferromagnetic"}, "notes_on_the_results": {"notes": ["Relaxing forms new Cu–O bonds of 1.88 Å in place of severed ones.", "It moves Cu atoms by up to 1.2 Å, so the values are of a face that has rearranged, and may no longer end as it was cut.", "The cut breaks 15.4 Cu–O (1.91 to 2.28 Å) bonds per nm², besides 3.9 Cu–O (2.76 Å) contacts, for the two new faces together.", "The remaining notes are on the crystal's structure and ground state.", "Without a U, the gap in r²SCAN of a compound with moments on an open d shell can be several times too narrow."]}, "run_times": {"this_property": ["The learned potential PET-OMat, first guess at the structure, which DFT may not use (26 atoms): 11 s on 4 vCPUs (AMD EPYC).", "The learned potential PET-OMat, screening and relaxations of candidate slabs, 5 runs: from 8 s (at most 96 atoms) to 10 min (at most 198 atoms, 9 faces) on 16 vCPUs (Intel Xeon), summing to 19 min.", "r²SCAN relaxation in a fixed cell, 4 runs (spin-polarised, cell with vacuum): from 4.5 min (52 atoms, 6 k-points, 6 steps) to 34 min (78 atoms, 12 k-points, 5 steps) on 16 vCPUs (AMD EPYC), summing to 67 min.", "r²SCAN relaxation in a fixed cell, 2 runs (4 k-points, spin-polarised, cell with vacuum): 78 min (260 atoms, 5 steps) and 88 min (182 atoms, 8 steps) on 32 vCPUs (AMD EPYC).", "r²SCAN single point, 9 runs (spin-polarised): from 30 s (26 atoms, 60 k-points) to 7.8 min (78 atoms, 12 k-points, cell with vacuum) on 16 vCPUs (AMD EPYC), summing to 31 min.", "r²SCAN single point, 2 runs (9 k-points, spin-polarised, cell with vacuum): 12 min (182 atoms) and 48 min (260 atoms) on 32 vCPUs.", "r²SCAN single point with band energies, 3 runs (spin-polarised): from 29 s (26 atoms, 32 k-points, bands at 1 k-point) to 21 min (78 atoms, 15 k-points, bands at 22 k-points, cell with vacuum) on 16 vCPUs (AMD EPYC), summing to 40 min.", "r²SCAN single point with band energies (260 atoms, 9 k-points, bands at 14 k-points, spin-polarised, cell with vacuum): 1.7 h on 32 vCPUs (Intel Xeon).", "HSE06 single point with band energies (26 atoms, 32 k-points, bands at 6 k-points, spin-polarised): 11 min on 16 vCPUs (AMD EPYC).", "HSE06 single point, 2 runs (52 atoms, 6 k-points, spin-polarised, cell with vacuum): 53 to 56 min each on 16 vCPUs (AMD EPYC).", "Together these used 248 vCPU-hours.", "These runs were for 3 cuts of its faces together."]}}